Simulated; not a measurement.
{"series": "A metal's adatom takes a ligand from the terrace and desorbs (the metal and its face: Ta on Ta(110); the element that it takes: Cl; the atoms of that element that it already has: 2; the atoms of that element on the cell's terrace: 1)", "what_changes": "its other ligands, which are O atoms", "about": "These values are gathered from the members' own records, and the series may have further members that aren't given here. A pair of members is compared in the methods that have both. The methods disagree on it if two put it in opposite orders, each by more than any stated margin, and it's otherwise too close to tell if one is within that margin. Signs are counted likewise. A percentage is null where the mean size is within the margin. Agreement between methods doesn't show that they're right.", "quantities": [{"quantity": "the barrier to the ligand's uptake, from the lowest earlier minimum, in eV", "methods_and_checks": ["Plane-wave PAW DFT on slabs in the DFT code, with no zero-point terms. A learned potential proposed the structures, r²SCAN+rVV10 converged them, and any other method is a single point on those. This sort of step hasn't been checked against measurements. In a related check of 14 measured bonds of H, O, Cl and I atoms to metals, r²SCAN+rVV10 overbound by a mean 12% (28% in the four with a halogen), where RPBE erred by 5%. RPBE has no dispersion term, so can put a state that dispersion binds, as it does a large adsorbed molecule, far too high. The methods' agreement is therefore also counted without it. Each member's path starts from just one arrangement. So a difference of several tenths of an eV, or as much as a barrier itself, may only reflect the side from which the ligand comes, or a missed path."], "members": [{"member": "0", "note": "Its own record lists a doubt. It counts from a form of the surface 0.21 eV below the prepared one. The barrier's saddle is that of the approach across the terrace, with the new bond's atoms still 4.5 Å apart. The new bond forms over another saddle than the barrier's, which r²SCAN+rVV10 puts at +0.57 eV from the surface before the step.", "r²SCAN+rVV10": 0.6, "rev-vdW-DF2": 0.61, "RPBE": 0.82}, {"member": "1", "note": "It counts from a form of the surface 0.11 eV below the prepared one. One of its adsorbed product's ligands still sits in a hollow of the terrace. The barrier counts from before a move of 3.9 Å to the path's start, whose own saddle wasn't located. Its path ends 0.15 eV above the lowest adsorbed product found. ", "r²SCAN+rVV10": 0.8, "rev-vdW-DF2": 0.69, "RPBE": 0.77}], "agreement": {"margin": 0.03, "all methods but RPBE": {"on_each_member's_sign": {"agree": 2, "disagree": 0}, "on_each_pair's_order": {"agree": 1, "disagree": 0}}, "all methods": {"on_each_member's_sign": {"agree": 2, "disagree": 0}, "on_each_pair's_order": {"agree": 0, "disagree": 1}}, "rev-vdW-DF2 against r²SCAN+rVV10": {"on_each_member's_sign": {"agree": 2, "disagree": 0}, "on_each_pair's_order": {"agree": 1, "disagree": 0}, "mean_difference": -0.05, "mean_absolute_difference_as_percent_of_the_mean_size": 8.6, "mean_absolute_difference_in_changes_between_members_as_percent_of_their_mean_size": 60.0}, "RPBE against r²SCAN+rVV10": {"on_each_member's_sign": {"agree": 2, "disagree": 0}, "on_each_pair's_order": {"agree": 0, "disagree": 1}, "mean_difference": 0.095, "mean_absolute_difference_as_percent_of_the_mean_size": 17.9, "mean_absolute_difference_in_changes_between_members_as_percent_of_their_mean_size": 125.0}}}, {"quantity": "the reaction energy of the ligand's uptake, to the lowest adsorbed product found, in eV", "methods_and_checks": ["Plane-wave PAW DFT on slabs in the DFT code, with no zero-point terms. A learned potential proposed the structures, r²SCAN+rVV10 converged them, and any other method is a single point on those. This sort of step hasn't been checked against measurements. In a related check of 14 measured bonds of H, O, Cl and I atoms to metals, r²SCAN+rVV10 overbound by a mean 12% (28% in the four with a halogen), where RPBE erred by 5%. RPBE has no dispersion term, so can put a state that dispersion binds, as it does a large adsorbed molecule, far too high. The methods' agreement is therefore also counted without it."], "members": [{"member": "0", "note": "Its own record lists a doubt. It counts from a form of the surface 0.21 eV below the prepared one.", "r²SCAN+rVV10": 0.43, "rev-vdW-DF2": 0.47, "RPBE": 0.73}, {"member": "1", "note": "It counts from a form of the surface 0.11 eV below the prepared one. One of its adsorbed product's ligands still sits in a hollow of the terrace.", "r²SCAN+rVV10": 0.57, "rev-vdW-DF2": 0.4, "RPBE": 0.72}], "agreement": {"margin": 0.03, "all methods but RPBE": {"on_each_member's_sign": {"agree": 2, "disagree": 0}, "on_each_pair's_order": {"agree": 0, "disagree": 1}}, "all methods": {"on_each_member's_sign": {"agree": 2, "disagree": 0}, "on_each_pair's_order": {"agree": 0, "disagree": 1}}, "rev-vdW-DF2 against r²SCAN+rVV10": {"on_each_member's_sign": {"agree": 2, "disagree": 0}, "on_each_pair's_order": {"agree": 0, "disagree": 1}, "mean_difference": -0.065, "mean_absolute_difference_as_percent_of_the_mean_size": 21.0, "mean_absolute_difference_in_changes_between_members_as_percent_of_their_mean_size": 150.0}, "RPBE against r²SCAN+rVV10": {"on_each_member's_sign": {"agree": 2, "disagree": 0}, "on_each_pair's_order": {"agree": 0, "disagree": 0, "too_close_to_tell": 1}, "mean_difference": 0.225, "mean_absolute_difference_as_percent_of_the_mean_size": 45.0, "mean_absolute_difference_in_changes_between_members_as_percent_of_their_mean_size": 107.1}}}, {"quantity": "the desorption energy of the lowest adsorbed product found, in eV", "methods_and_checks": ["Plane-wave PAW DFT on slabs in the DFT code, with no zero-point terms. A learned potential proposed the structures, r²SCAN+rVV10 converged them, and any other method is a single point on those. This sort of step hasn't been checked against measurements. In a related check of 14 measured bonds of H, O, Cl and I atoms to metals, r²SCAN+rVV10 overbound by a mean 12% (28% in the four with a halogen), where RPBE erred by 5%. RPBE has no dispersion term, so can put a state that dispersion binds, as it does a large adsorbed molecule, far too high. The methods' agreement is therefore also counted without it."], "members": [{"member": "0", "note": "Its own record lists a doubt.", "r²SCAN+rVV10": 5.51, "rev-vdW-DF2": 5.08, "RPBE": 3.39}, {"member": "1", "note": "One of its adsorbed product's ligands still sits in a hollow of the terrace.", "r²SCAN+rVV10": 4.98, "rev-vdW-DF2": 4.24, "RPBE": 2.2}], "agreement": {"margin": 0.03, "all methods but RPBE": {"on_each_member's_sign": {"agree": 2, "disagree": 0}, "on_each_pair's_order": {"agree": 1, "disagree": 0}}, "all methods": {"on_each_member's_sign": {"agree": 2, "disagree": 0}, "on_each_pair's_order": {"agree": 1, "disagree": 0}}, "rev-vdW-DF2 against r²SCAN+rVV10": {"on_each_member's_sign": {"agree": 2, "disagree": 0}, "on_each_pair's_order": {"agree": 1, "disagree": 0}, "mean_difference": -0.585, "mean_absolute_difference_as_percent_of_the_mean_size": 11.2, "mean_absolute_difference_in_changes_between_members_as_percent_of_their_mean_size": 58.5}, "RPBE against r²SCAN+rVV10": {"on_each_member's_sign": {"agree": 2, "disagree": 0}, "on_each_pair's_order": {"agree": 1, "disagree": 0}, "mean_difference": -2.45, "mean_absolute_difference_as_percent_of_the_mean_size": 46.7, "mean_absolute_difference_in_changes_between_members_as_percent_of_their_mean_size": 124.5}}}, {"quantity": "the reaction energy, to the product in the gas, in eV", "methods_and_checks": ["Plane-wave PAW DFT on slabs in the DFT code, with no zero-point terms. A learned potential proposed the structures, r²SCAN+rVV10 converged them, and any other method is a single point on those. This sort of step hasn't been checked against measurements. In a related check of 14 measured bonds of H, O, Cl and I atoms to metals, r²SCAN+rVV10 overbound by a mean 12% (28% in the four with a halogen), where RPBE erred by 5%. RPBE has no dispersion term, so can put a state that dispersion binds, as it does a large adsorbed molecule, far too high. The methods' agreement is therefore also counted without it."], "members": [{"member": "0", "note": "Its own record lists a doubt. It counts from a form of the surface 0.21 eV below the prepared one.", "r²SCAN+rVV10": 5.94, "rev-vdW-DF2": 5.55, "RPBE": 4.12}, {"member": "1", "note": "It counts from a form of the surface 0.11 eV below the prepared one. One of its adsorbed product's ligands still sits in a hollow of the terrace.", "r²SCAN+rVV10": 5.55, "rev-vdW-DF2": 4.64, "RPBE": 2.92}], "agreement": {"margin": 0.03, "all methods but RPBE": {"on_each_member's_sign": {"agree": 2, "disagree": 0}, "on_each_pair's_order": {"agree": 1, "disagree": 0}}, "all methods": {"on_each_member's_sign": {"agree": 2, "disagree": 0}, "on_each_pair's_order": {"agree": 1, "disagree": 0}}, "rev-vdW-DF2 against r²SCAN+rVV10": {"on_each_member's_sign": {"agree": 2, "disagree": 0}, "on_each_pair's_order": {"agree": 1, "disagree": 0}, "mean_difference": -0.65, "mean_absolute_difference_as_percent_of_the_mean_size": 11.3, "mean_absolute_difference_in_changes_between_members_as_percent_of_their_mean_size": 133.3}, "RPBE against r²SCAN+rVV10": {"on_each_member's_sign": {"agree": 2, "disagree": 0}, "on_each_pair's_order": {"agree": 1, "disagree": 0}, "mean_difference": -2.23, "mean_absolute_difference_as_percent_of_the_mean_size": 38.7, "mean_absolute_difference_in_changes_between_members_as_percent_of_their_mean_size": 207.7}}}]}